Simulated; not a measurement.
{"title": "A matched pair for the selective deposition of Ru: Ru(tmm)(CO)₃, with butanal as the inhibitor, on Ru(0001) and on hydroxylated Si₃N₄", "precursor": "Ru(tmm)(CO)₃ [tricarbonyl(trimethylenemethane)ruthenium]", "inhibitor": "butanal", "co-reactant": "H₂ [hydrogen]", "series": ["Selective deposition: Ru(tmm)(CO)₃ [tricarbonyl(trimethylenemethane)ruthenium], after each inhibitor, on two surfaces. The first is bare Ru(0001), and the second is β-Si₃N₄(0001) with 6.0 OH and 6.0 NH per nm²", "Selective deposition: Ru(tmm)(CO)₃ [tricarbonyl(trimethylenemethane)ruthenium], after butanal, on two surfaces. The first is bare Ru(0001), and the second is each member in turn"], "method": "Plane-wave PAW DFT, on periodic slabs. Learned potentials quenched any glass and proposed the poses and paths, and r²SCAN+rVV10 refined the lowest, so it gives the structures, bond lengths and charges. The other functionals' energies are single points on those structures, with hybrids only where the slab has a gap. A lower pose or path may exist, and only a few sorts of first reaction were searched. On a layer those were up to three sorts at what is left of the surface, and one attack on the inhibitor.", "known_errors": "Such calculations failed our test of whether they predict a measured selectivity. A kinetic rule, which we fixed beforehand, turned their energies into a call of growth on one surface, on the other, or with no selectivity. It was right for 22 of 50 published cases (44%), where always saying “no selectivity” is right for 25. Of the 25 selective cases it got 6 and had 3 backwards, and it called 9 of the other 25 selective. Where all the functionals agreed it was right for 19 of 38. On 24 further cases it got 11, as does that same guess. This tests the slabs, the energies and that rule together, and says nothing of any one energy's accuracy. The simpler comparisons of rates that are given here weren't tested themselves, and neither they nor the methods' agreement should be read as a forecast of whether or where a film grows. Each surface is one small, ideal patch, which is taken to stay as it is. A rate is that of the most reactive site that was found, however scarce, so a face with few such sites can seem as reactive as one with many. Steps, grain boundaries, dirt, later reactions, the precursor's decomposition in the gas and the growth of nuclei are left out, so a ratio of first steps' rates isn't a film's selectivity. This method's transition states missed our check against measurements: r²SCAN+rVV10 put 18 of 19, mostly of small molecules on silicon and metals, lower against the gas than experiments do, and was off by 0.38 eV on average (76% of their mean size, or 3.7 decades in a rate at 250 °C), and rev-vdW-DF2 by 0.30 eV (59%). A second check judged r²SCAN+rVV10's mean errors by pass marks that we fixed beforehand. Its measurements are mostly of small molecules, and its desorptions mostly of weakly bound ones, near 200 K. The 55 free-energy barriers to desorption from metals were 22% off, mostly too high, which passes, but is no better than guessing one value for all (rev-vdW-DF2 was 30% off, mostly too low, and misses). Without Au and Ag r²SCAN+rVV10's error is 32%, which would miss. The 31 on bare oxides and graphite were 18% off, which passes (rev-vdW-DF2 was 29% off, and misses). The 20 prefactors of desorption were 1.5 decades off, mostly too high, which only just passes, but is no better than guessing one value for all. The 16 free-energy barriers to a first reaction on metals were 26% off, mostly too low, which misses (rev-vdW-DF2 was 26% off, mostly too low, and misses). The 14 free-energy barriers to a layer's decomposition on metals were 51% off, mostly too high, which misses, and is no better than guessing one value for all (rev-vdW-DF2 was 50% off, and misses). The worst was four times too high, in a perfect layer that left its fragments no free site, and 3 more layers gave no value. The 10 chances that a precursor reacts at a collision were 4.2 decades off, too high in 8, which misses, and is no better than guessing one value for all (rev-vdW-DF2 was 4.0 decades off, too high in 8, and misses). About half of those references are our estimates from the dose that saturates a face, whereas the calculation is for its best site. The 12 chances that H₂ or CH₄ reacts at a collision with a metal were 1.6 decades off, too high in 12, which passes (rev-vdW-DF2 was 1.0 decades off, too high in 10, and passes). The 43 full layers' densities were 27% off, which misses. On metals the outcome was right for 42 of 43 molecules that react on heating, and 18 of 27 that leave whole, which misses. Another 5 of its slowest cases hadn't ended. No rate was checked for a precursor of Mo, Ru or Hf, on a native oxide, or for any precursor on a layer. The hydroxylated Si₃N₄ slab isn't in its lowest form. The values here count from the slab as it was prepared, unless they say otherwise.", "definitions": "Energies are electronic ones, in eV, with no zero-point term. A binding energy, a top and a reaction energy count from the surface and the molecule apart, and are negative where they lie lower. A reaction's top is its highest saddle, or what stands in for one, and its products may lie higher still. Its barrier is that top above the whole molecule's bound state, as it's given. No barrier was searched between that state and the gas or a path's start, so the desorption barrier is taken as the binding's size. A reaction's values are those of the site where its path was followed, and its product may lie lower at another. A table of the fastest reaction's rates takes each method's own fastest at each temperature. But on a layer each reaction's way in from the gas was followed too, and gives the top where it's the harder step. A layer's loss counts from the intact layer, with any co-reactant apart. It's that of one of the better-held molecules, so a weaker one may go sooner, and the last ones later. A method that has no value for it is given r²SCAN+rVV10's in the fates. Those and the uptakes are a freshly dosed layer's, before any co-reactant. A star marks what is bound to the surface, and ·H a molecule or ligand that has taken up a hydrogen.", "rates": {"about": "Rates are by transition-state theory, from each named method's energies on r²SCAN+rVV10's structures, with a value for each temperature. The spread is the range of the methods' logarithms. rev-vdW-DF2 and optB88-vdW are close kin, so their agreement shows little. Gases are ideal, with their translation, rigid rotation, symmetry number and spin. Calculated vibrations are r²SCAN+rVV10's harmonic ones, of the whole molecule and of the surface's light atoms that it engages. A small imaginary one counts as real, and any under 50 cm⁻¹ is raised to that. Estimated vibrations come from a rule of ours, which turns a gas's rigid motions into soft vibrations and is fitted to calculated ones, so their prefactors are only typical ones. On 919 calculated states, most of them outside that fit, it misses the free energy's thermal part by 12% on average (about 13-fold in a rate at 280 °C), and by far more with bulky ligands, so it's shifted to match a like calculated state where there is one. For a bulky precursor that is bonded or reacting on an insulator's layer, that shift instead comes from fits of ours to how tightly its structure is held, made on about 4,000 calculated states. With each face left out in turn, they miss those states' thermal part by 5% on average (about threefold in a rate at 250 °C). They're less sure in the most crowded states, and at a top that is no saddle. On a conductor's layer the same fits are used, and are less sure, since they were made on insulators. They're corrected there by half of their mean miss on the clean face, for that precursor or else for others. Every site is taken to cover 0.2 nm², to match the calculated one, to ignore its neighbours and to trap each molecule that strikes it while it's empty. Desorption follows from that by detailed balance. “At once” marks a constant over kT/h, about 10¹³ s⁻¹, where this theory fails and no spread is given. A reaction's rate is how fast an unreacted site is converted for good, if that were its only reaction. A product can fall back until its by-product leaves, or until a further step uses it up, which is assumed to take a second. Only the time that a site spends unreacted is counted, so a rate can exceed that step's. A layer's group that leaves as a molecule counts as lost only once it's in the gas. An H atom that splits off an arriving molecule on a metal is assumed not to return. The rate includes the wait for a molecule, so it can't exceed the collisions, and methods that all reach that limit may still differ on the barrier. Tunnelling, other conformers and a weakly bound molecule's free gliding are left out, so the spread isn't the whole error. These are single steps on an ideal face, and not rates of growth.", "celsius": [150, 250, 350], "pressures_Pa": {"precursor": 10, "inhibitor": 100, "co-reactant": 100}}, "surfaces": {"Ru(0001)": {"is": "bare Ru(0001)", "work_function_eV": {"r²SCAN+rVV10": 5.15}}, "hydroxylated Si₃N₄": {"is": "β-Si₃N₄(0001) with 6.0 OH and 6.0 NH per nm²", "note": "The crystal's own narrow channels run straight through the slab, to its held back. Its lowest empty level lies at its back.", "slab's_band_edges_from_the_vacuum_eV": {"r²SCAN+rVV10": {"highest_filled": -6.61, "lowest_empty": -1.92}, "HSE06-D3(BJ)": {"highest_filled": -7.25, "lowest_empty": -2.17}}}}, "precursor_on_the_clean_surfaces": {"Ru(0001)": {"cell": "1.01 nm², 64 atoms before the gas, 3×3 k-points and 540 eV", "doubts": ["Some of these results are doubtful; see the notes after them."], "whole_molecule": {"held_by": "10 bonds between its C and the face's Ru, 3 bonds between its Ru and the face's Ru and 1 bond between its O and the face's Ru", "shortest_distances_Å": {"its C to the face's Ru": 2.0, "its Ru to the face's Ru": 2.66, "its O to the face's Ru": 2.19}, "its_most_stretched_bond": "Ru–C, by 61%", "bader_charge_of_the_bound_molecule_e": -1.39, "binding_energy_eV": {"r²SCAN+rVV10": -4.17, "rev-vdW-DF2": -3.54, "optB88-vdW": -3.2, "spread": "0.97 eV (23%)"}, "vibrations": "calculated", "desorption": {"log10_prefactor_per_second_at_250_C": 18.9, "log10_rate_constant_per_second": {"r²SCAN+rVV10": [-32.3, -22.5, -15.8], "rev-vdW-DF2": [-24.7, -16.3, -10.7], "optB88-vdW": [-20.7, -13.1, -8.0], "spread": [11.6, 9.4, 7.8]}}}, "fastest_reaction_by_r²SCAN+rVV10_at_250_C": {"equation": "Ru(tmm)(CO)₃ → C₇H₅O₃Ru* + H*, by C–H scission", "doubts": ["Its top is the highest structure on the lowest way through all that DFT's search calculated, and may be no true saddle.", "Some of these results are doubtful; see the notes after them."], "sort": "scission of one of its C–H bonds", "lengths_at_its_top_Å": {"C–H, parting": 1.57}, "bader_charge_of_the_gas's_atoms_at_its_end_e": -1.74, "reaction_energy_eV": {"r²SCAN+rVV10": -4.55, "rev-vdW-DF2": -3.88, "optB88-vdW": -3.49, "spread": "1.06 eV (23%)"}, "vibrations": "calculated", "log10_prefactor_per_second_at_250_C": 13.1, "notes_on_the_results": {"doubts": ["An approximate top stands in for its transition state, so its rate is rough."]}}, "other_reactions": [{"equation": "Ru(tmm)(CO)₃ → Ru(tmm)(CO)₂* + CO*", "doubts": ["Some of these results are doubtful; see the notes after them."], "r²SCAN+rVV10": {"reaction_energy_eV": -4.26}, "notes_on_the_results": {"doubts": ["At 250 °C its product mostly falls back.", "Its top has no imaginary vibration among the atoms that were moved, so it's very flat, or needs more of the face to move.", "Its reaction energy is that of a lower form of the product, to which no way was calculated."]}}], "notes_on_the_results": {"doubts": ["The bound molecule has a bond far longer than in the gas (Ru–C, by 61%), so it's only loosely called whole. Its binding, and the barriers that count from it, are those of a molecule that has already opened or partly come apart."]}}, "hydroxylated Si₃N₄": {"cell": "1.50 nm², 150 atoms before the gas, 1×1 k-points and 540 eV", "whole_molecule": {"held_by": "no bond or hydrogen bond, going by distances", "shortest_distances_Å": {"its O to the face's H": 2.45}, "bader_charge_of_the_bound_molecule_e": -0.01, "binding_energy_eV": {"r²SCAN+rVV10": -0.66, "rev-vdW-DF2": -0.5, "optB88-vdW": -0.7, "HSE06-D3(BJ)": -0.64, "ωB97M-V": -0.71, "spread": "0.21 eV (32%)"}, "vibrations": "calculated", "desorption": {"log10_prefactor_per_second_at_250_C": 17.3, "log10_rate_constant_per_second": {"r²SCAN+rVV10": [10.7, 12.0, 12.8], "rev-vdW-DF2": [12.6, "at once", "at once"], "optB88-vdW": [10.2, 11.6, 12.5], "HSE06-D3(BJ)": [11.0, 12.2, 13.0], "ωB97M-V": [10.2, 11.6, 12.5], "spread": [2.4, null, null]}}}, "fastest_reaction_by_r²SCAN+rVV10_at_250_C": {"equation": "O–H* + Ru(tmm)(CO)₃ → O–Ru(CO)₃(tmm·H)*", "doubts": ["Some of these results are doubtful; see the notes after them."], "sort": "addition of the face's O–H to its tmm ligand and its Ru", "lengths_at_its_top_Å": {"O–H, parting": 1.52, "H–C, forming": 1.27, "Ru–O, forming": 3.11}, "bader_charge_of_the_gas's_atoms_at_its_end_e": 0.7, "reaction_energy_eV": {"r²SCAN+rVV10": -0.9, "rev-vdW-DF2": -0.72, "optB88-vdW": -1.0, "HSE06-D3(BJ)": -0.86, "ωB97M-V": -0.98, "spread": "0.28 eV (31%)"}, "vibrations": "calculated", "log10_prefactor_per_second_at_250_C": 12.6, "notes_on_the_results": {"doubts": ["A path with a saddle 0.35 eV lower was passed over, for its poorer product or its other stages.", "Its reaction energy is that of a lower form of the product, to which no way was calculated."]}}, "other_reactions": [{"equation": "Ru(tmm)(CO)₃ → Ru(tmm)(CO)₂* + CO", "r²SCAN+rVV10": {"reaction_energy_with_the_by_product_in_the_gas_eV": 0.86}}]}}, "inhibitor_on_the_clean_surfaces": {"Ru(0001)": {"cell": "1.01 nm², 64 atoms before the gas, 3×3 k-points and 540 eV", "whole_molecule": {"held_by": "2 bonds between its C and the face's Ru, 2 bonds between its O and the face's Ru and 1 bond between its H and the face's Ru", "shortest_distances_Å": {"its C to the face's Ru": 2.16, "its O to the face's Ru": 2.12, "its H to the face's Ru": 1.82}, "its_most_stretched_bond": "C–O, by 12%", "bader_charge_of_the_bound_molecule_e": -0.56, "binding_energy_eV": {"r²SCAN+rVV10": -1.67, "rev-vdW-DF2": -1.35, "optB88-vdW": -1.28, "spread": "0.39 eV (23%)"}, "vibrations": "calculated", "desorption": {"log10_prefactor_per_second_at_250_C": 18.3, "log10_rate_constant_per_second": {"r²SCAN+rVV10": [-1.5, 2.3, 4.8], "rev-vdW-DF2": [2.2, 5.3, 7.4], "optB88-vdW": [3.1, 6.0, 8.0], "spread": [4.6, 3.7, 3.2]}}}, "fastest_reaction_by_r²SCAN+rVV10_at_250_C": {"equation": "butanal → C₄H₇O* + H*, by C–H scission", "doubts": ["Some of these results are doubtful; see the notes after them."], "sort": "scission of one of its C–H bonds", "lengths_at_its_top_Å": {"C–H, parting": 1.49}, "bader_charge_of_the_gas's_atoms_at_its_end_e": -0.89, "reaction_energy_eV": {"r²SCAN+rVV10": -2.26, "rev-vdW-DF2": -1.88, "optB88-vdW": -1.74, "spread": "0.52 eV (23%)"}, "vibrations": "calculated", "log10_prefactor_per_second_at_250_C": 13.0, "notes_on_the_results": {"doubts": ["Its reaction energy is that of a lower form of the product, to which no way was calculated."]}}}, "hydroxylated Si₃N₄": {"cell": "1.50 nm², 150 atoms before the gas, 1×1 k-points and 540 eV", "whole_molecule": {"held_by": "2 hydrogen bonds between its O and the face's H", "shortest_distances_Å": {"its O to the face's H": 1.79}, "bader_charge_of_the_bound_molecule_e": 0.05, "binding_energy_eV": {"r²SCAN+rVV10": -0.78, "rev-vdW-DF2": -0.69, "optB88-vdW": -0.84, "HSE06-D3(BJ)": -0.75, "ωB97M-V": -0.79, "spread": "0.15 eV (19%)"}, "vibrations": "calculated", "desorption": {"log10_prefactor_per_second_at_250_C": 16.7, "log10_rate_constant_per_second": {"r²SCAN+rVV10": [8.8, 10.3, 11.3], "rev-vdW-DF2": [9.9, 11.2, 12.1], "optB88-vdW": [8.1, 9.8, 10.9], "HSE06-D3(BJ)": [9.2, 10.7, 11.6], "ωB97M-V": [8.7, 10.2, 11.2], "spread": [1.8, 1.4, 1.2]}}}, "fastest_reaction_by_r²SCAN+rVV10_at_250_C": {"equation": "O–H* + butanal → O–(butanal·H)*", "doubts": ["Some of these results are doubtful; see the notes after them."], "sort": "addition of the face's O–H across its C=O bond", "lengths_at_its_top_Å": {"O–H, parting": 1.86, "H–O, forming": 2.07, "C–O, forming": 1.55}, "bader_charge_of_the_gas's_atoms_at_its_end_e": 0.0, "reaction_energy_eV": {"r²SCAN+rVV10": -0.89, "rev-vdW-DF2": -0.76, "optB88-vdW": -0.87, "HSE06-D3(BJ)": -0.92, "ωB97M-V": -0.93, "spread": "0.17 eV (19%)"}, "vibrations": "calculated and estimated", "log10_prefactor_per_second_at_250_C": 11.1, "notes_on_the_results": {"doubts": ["By r²SCAN+rVV10 at 250 °C its product mostly falls back, so its rate rests on the assumed further step, and would be higher if that is quicker.", "Its top has no imaginary vibration among the atoms that were moved, so it's very flat, or needs more of the face to move."]}}, "other_reactions": [{"equation": "N–H* + butanal → N–(butanal·H)*", "doubts": ["Some of these results are doubtful; see the notes after them."], "r²SCAN+rVV10": {"reaction_energy_eV": 0.79}, "notes_on_the_results": {"doubts": ["At 250 °C its product mostly falls back.", "Another proposed path, which might be lower, came to nothing in DFT.", "Its reaction energy is that of a lower form of the product, to which no way was calculated."]}}]}}, "inhibitor_layers": {"Ru(0001)": {"form": "a layer of C₄H₇O from butanal, held by C–Ru and O–Ru bonds (butanal → C₄H₇O* + ½ H₂)", "molecules_in_the_cell": 6, "molecules_per_nm2": 3.8, "height_Å": 4.8, "bonds_to_the_face": {"C–Ru": {"for_each_molecule": 3.0, "mean_Å": 2.32}, "O–Ru": {"for_each_molecule": 1.5, "mean_Å": 2.18}}, "share_of_the_face_hidden_from_above": 0.96, "widest_opening_from_above_Å": 0.7, "widest_opening_with_one_missing_Å": 2.8, "energy_of_adding_the_first_eV": {"r²SCAN+rVV10": -1.62, "rev-vdW-DF2": -1.35, "optB88-vdW": -1.27, "spread": "0.35 eV (22%)"}}, "hydroxylated Si₃N₄": {"form": "a layer of C₄H₉O from butanal, held by C–O bonds, in place of some of the face's H (butanal + H* → C₄H₉O*)", "molecules_in_the_cell": 9, "molecules_per_nm2": 6.0, "height_Å": 5.5, "bonds_to_the_face": {"C–O": {"for_each_molecule": 1.0, "mean_Å": 1.44}}, "hydrogen_bonds": {"the face's N–H to its O": {"for_each_molecule": 0.6, "mean_Å": 2.06}, "its O–H to the face's O": {"for_each_molecule": 0.7, "mean_Å": 1.79}, "its O–H to the face's N": {"for_each_molecule": 0.2, "mean_Å": 2.09}}, "share_of_the_face_hidden_from_above": 1.0, "widest_opening_from_above_Å": 0.3, "widest_opening_with_one_missing_Å": 2.1, "face's_protons_left_in_the_cell": {"N–H": 9}, "energy_of_adding_the_first_eV": {"r²SCAN+rVV10": -0.89, "rev-vdW-DF2": -0.76, "optB88-vdW": -0.87, "HSE06-D3(BJ)": -0.92, "ωB97M-V": -0.93, "spread": "0.17 eV (19%)"}, "notes_on_the_results": {"doubts": ["By r²SCAN+rVV10 this form wouldn't be taken up in 100 s at 100 Pa and then stay for a second, between 100 and 300 °C, so the layer may not form."]}}}, "precursor_on_a_full_layer": {"Ru(0001)": {"cell": "1.57 nm², with 172 atoms in the slab and its layer, 2×2 k-points and a cutoff of 540 eV", "whole_molecule": {"held_by": "no bond or hydrogen bond, going by distances", "shortest_distances_Å": {"its C to an inhibitor's H": 2.59}, "height_of_its_Ru_above_the_undisturbed_layer's_highest_heavy_atom_Å": 2.3, "bader_charge_of_the_bound_molecule_e": 0.0, "binding_energy_eV": {"r²SCAN+rVV10": -0.61, "rev-vdW-DF2": -0.52, "optB88-vdW": -0.73, "spread": "0.21 eV (34%)"}, "vibrations": "estimated", "desorption": {"log10_prefactor_per_second_at_250_C": 17.6, "log10_rate_constant_per_second": {"r²SCAN+rVV10": [11.6, 12.8, "at once"], "rev-vdW-DF2": [12.7, "at once", "at once"], "optB88-vdW": [10.2, 11.6, 12.5], "spread": [2.5, null, null]}}}, "fastest_reaction_by_r²SCAN+rVV10_at_250_C": {"equation": "Ru(tmm)(CO)₃ → C₇H₅O₃Ru* + H*, by C–H scission", "doubts": ["Some of these results are doubtful; see the notes after them."], "sort": "scission of one of its C–H bonds", "lengths_at_its_top_Å": {"C–H, parting": 1.5}, "reaction_energy_eV": {"r²SCAN+rVV10": -0.15, "rev-vdW-DF2": 0.04, "optB88-vdW": -0.23, "spread": "0.27 eV (180%)"}, "vibrations": "estimated", "log10_prefactor_per_second_at_250_C": 11.3, "notes_on_the_results": {"doubts": ["By r²SCAN+rVV10 at 250 °C its H could return within a second, so its rate holds only if that H is carried off.", "The search moved inhibitors by up to 3.9 Å across the face, and the energies include that. No barrier to those moves was calculated, so the layer may block more than this shows."]}}}, "hydroxylated Si₃N₄": "It wasn't calculated, since this layer isn't shown to stay at any of these temperatures, by any of the methods."}, "precursor_on_a_layer_with_one_molecule_missing": {"Ru(0001)": {"cell": "1.57 nm², with 160 atoms in the slab and its layer, 2×2 k-points and a cutoff of 540 eV", "whole_molecule": {"held_by": "no bond or hydrogen bond, going by distances", "shortest_distances_Å": {"its O to the face's Ru": 2.44}, "height_of_its_Ru_above_the_undisturbed_layer's_highest_heavy_atom_Å": 0.9, "bader_charge_of_the_bound_molecule_e": -0.04, "binding_energy_eV": {"r²SCAN+rVV10": -0.65, "rev-vdW-DF2": -0.35, "optB88-vdW": -0.63, "spread": "0.30 eV (46%)"}, "vibrations": "estimated", "desorption": {"log10_prefactor_per_second_at_250_C": 17.6, "log10_rate_constant_per_second": {"r²SCAN+rVV10": [11.2, 12.4, "at once"], "rev-vdW-DF2": ["at once", "at once", "at once"], "optB88-vdW": [11.4, 12.6, "at once"]}}}, "other_reactions": [{"equation": "Ru(tmm)(CO)₃ → C₇H₅O₃Ru* + H*, by C–H scission", "doubts": ["Some of these results are doubtful; see the notes after them."], "r²SCAN+rVV10": {"reaction_energy_eV": -1.01}, "notes_on_the_results": {"doubts": ["Its saddle wasn't followed down to the reactants and the products.", "The search moved inhibitors by up to 2.4 Å across the face, and the energies include that. No barrier to those moves was calculated, so the layer may block more than this shows."]}}]}, "hydroxylated Si₃N₄": "It wasn't calculated, since this layer isn't shown to stay at any of these temperatures, by any of the methods."}, "comparison": {"about": "These are calculated steps on ideal slabs, and no forecast of whether or where a film grows, even where the methods agree. A rule that we built on such steps called 22 of 50 published cases of selective deposition rightly (44%), where always saying “no selectivity” gets 25. What follows comes from the same states as the rates above. The precursor's uptake is how often an empty site gains it for at least a second. Where the bound molecule stays that long, every collision is assumed to count, less any that a calculated saddle before that state turns back. Otherwise it's the collisions times the chance of its likeliest reaction that leaves its central atom there. It has a range where a product can fall back or carry that atom off, or where the whole molecule, if it ignored its neighbours, would fill most sites but leaves within a second, as the further step that uses that state up takes a second or no time. Where r²SCAN+rVV10 has a by-product leave within that second, its calculated exit is the further step, and gives no range. By our own criterion the inhibitor stays where a lone molecule takes the layer's form within 100 s at 100 Pa, and then can't return to the gas within a second. A form that loses an H to a metal, or an acidic one to a bare metallic nitride's N or a metal's adsorbed O (whose hop to the metal is assumed), stays instead unless it's over 0.2 eV uphill in free energy, with that H adsorbed or gone as H₂ at 0.1 Pa, and always where we lack the H's energy. The layer is then taken to be complete, unless heat removes one of its molecules, or takes one over the top of a scission on a metal (other than a β hydrogen's), within a second, which may only thin it, and the precursor then has no rate. Nor has it where a form that wouldn't last crosses such a top, or loses one of two fragments other than H, sooner than it returns to the gas. Otherwise, where no form stays the surface is taken to be clean, though a few molecules may still break there, and where only another form does, whose layer wasn't calculated, the precursor has no rate. A layer is full by our own cut-off on what a further molecule gains, and a missing molecule's site is as it was before the inhibitor came. Further bonds, cross-links and reactions of a molecule's leftover ligands are left out, and only a few sorts of loss were searched. A form that has given off a by-product is assumed not to return, though on a hydroxylated oxide it might, by taking a neighbouring OH's proton.", "the_inhibitor's_fate": {"Ru(0001)": {"note": "These leave out its decomposition, which has no calculated rate.", "r²SCAN+rVV10": ["stays unless it decomposes", "stays unless it decomposes", "stays unless it decomposes"], "rev-vdW-DF2": ["stays unless it decomposes", "stays unless it decomposes", "stays unless it decomposes"], "optB88-vdW": ["stays unless it decomposes", "stays unless it decomposes", "stays unless it decomposes"]}, "hydroxylated Si₃N₄": {"r²SCAN+rVV10": ["doesn't stay", "doesn't stay", "doesn't stay"], "rev-vdW-DF2": ["doesn't stay", "doesn't stay", "doesn't stay"], "optB88-vdW": ["doesn't stay", "doesn't stay", "doesn't stay"], "HSE06-D3(BJ)": ["doesn't stay", "doesn't stay", "doesn't stay"], "ωB97M-V": ["doesn't stay", "doesn't stay", "doesn't stay"]}}, "log10_of_the_precursor's_uptake_on_Ru(0001)_over_that_on_hydroxylated Si₃N₄": {"without the inhibitor": {"r²SCAN+rVV10": [14.7, 12.8, 11.8], "rev-vdW-DF2": [14.9, 13.0, "11.6 to 13.1"], "optB88-vdW": [12.8, 11.3, 10.9], "spread": [2.1, 1.7, 2.2]}}, "at_250_C": {"the inhibitor": "By r²SCAN+rVV10, on Ru(0001) the inhibitor stays unless it decomposes, and on hydroxylated Si₃N₄ it doesn't stay. On Ru(0001) no rate is given for the layer's loss by heat or H₂. The film's own surface is like Ru(0001), so in this model further doses of the inhibitor would fare on the film as they do there.", "without the inhibitor": "By r²SCAN+rVV10, on Ru(0001) the precursor binds by 4.2 eV and stays, and is assumed to be taken up at every collision, which is an upper limit, as any barrier on its way in is left out. On Ru(0001) its bound state already has a bond far longer than in the gas, and so is partly reacted. On hydroxylated Si₃N₄ the precursor is taken up by reacting (O–H* + Ru(tmm)(CO)₃ → O–Ru(CO)₃(tmm·H)*), at about 10^-9 s⁻¹. On hydroxylated Si₃N₄ that reaction may have an easier way than the one that is given, so the rate may be too low. Its calculated uptake is at least tenfold faster on Ru(0001) by all 3 methods."}}, "run_times": {"about": "Measured hours of all the calculations that this pair draws on, most of which other records share. A card is a GPU.", "programs": ["dft", "dft", "PET-MAD-S 1.6.0", "simple-dftd3 1.7"], "r²SCAN+rVV10": {"core_hours": 1979.12}, "rev-vdW-DF2": {"core_hours": 322.01}, "optB88-vdW": {"core_hours": 268.45}, "HSE06-D3(BJ)": {"core_hours": 11.88, "card_hours": 0.12}, "ωB97M-V": {"core_hours": 48.01, "card_hours": 0.26}, "searches, and other runs": {"core_hours": 739.48, "card_hours": 0.42}}}